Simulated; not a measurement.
{"formula": "NiWO4", "space_group": "P2/c", "property": "the electronic and static permittivities, Born charges and optical vibrations at Γ", "method": {"name": "the dielectric response, starting from the crystal as relaxed in revPBE", "program": "our DFT code", "run_in": "revPBE", "as_run": ["Our DFT code calculated the response to a field and the vibrations at Γ by perturbation theory in revPBE, for the relaxed crystal, in its magnetic order."], "by_quantity": ["birefringence: revPBE, of the electrons alone, at long wavelengths; in size", "refractive index: revPBE, of the electrons alone, at long wavelengths"], "in_general": "Perturbation theory gives the electronic permittivity and, except in most magnets, the Born charges. Where it can't take the ground state's functional, another stands in. Harmonic vibrations give the ions' part. Against measurements, r²SCAN's electronic permittivity was typically 5% off (HSE06's 2%), at worst 31% high or 66% low, and the top frequency 3%. Across 120 crystals, r²SCAN's static permittivity was typically 4% off below 20, and 21% above. Our DFT code gives the electrons' response and force constants. A repeat uses VASP. Our own scripts take slopes where runs give only forces or Berry phases, impose symmetry and sum rules, find the modes, and apply Gonze and Lee's formulas.", "caveats": ["In our tests r²SCAN's ε∞ was 7% above measurement in GaAs, but 29% in Cu₂O, whose band edge has d states."]}, "notes": ["Our DFT code calculated the response to a field and the vibrations at Γ by perturbation theory in revPBE, for the relaxed crystal, in its magnetic order."], "caution": "Some of these results are doubtful; see the notes after them.", "structure": {"cell": {"a": 4.663, "b": 5.763, "c": 4.979, "beta": 90.17}, "sites": [["Ni", "2e", 0, 0.1551, 0.25], ["W", "2f", 0.5, 0.6783, 0.25], ["O", "4g", 0.2417, 0.1245, 0.5966], ["O", "4g", 0.2818, 0.3903, 0.0675]], "relaxed_in": "revPBE", "starting_structure": "a measured one from the Crystallography Open Database"}, "values": {"electronic_permittivity": 7.78, "static_permittivity": 20.8, "refractive_index": 2.789, "birefringence": 0.173, "lowest_optical_vibration_at_Γ_in_cm⁻¹": 86, "highest_vibration_at_Γ_without_the_longitudinal_shift_in_cm⁻¹": 809, "highest_vibration_at_Γ_with_the_longitudinal_shift_in_cm⁻¹": 813}, "notes_on_the_results": {"notes": ["Electronic permittivity ε∞, with the ions held: 7.37 along b, and from 7.62 to 8.34 in the plane of a and c, with a mean of 7.78. Well below the gap and above the vibrations, the mean gives a refractive index of 2.789, and the birefringence is 0.173. In revPBE, whose gaps are usually too narrow, the least direct gap is only 1.30 eV, so the index and the figures that follow from it may be too large. In our tests r²SCAN's ε∞ was 7% above measurement in GaAs, but 29% in Cu₂O, whose band edge has d states.", "Born charges in e, as means over directions: Ni +2.58 (principal values +2.23, +2.45 and +3.07), W +6.85 (principal values +5.92, +6.56 and +8.08), O1 −2.23 (principal values −4.47, −1.41 and −0.81), O2 −2.48 (principal values −3.99, −2.50 and −0.96).", "Static permittivity, with the ions free and the cell held: 18.1 along b, and from 19.0 to 25.3 in the plane of a and c, with a mean of 20.8. Of the 13.0 that the ions add to the mean, 2.28 comes from the vibration at 244 cm⁻¹ (kinetic energy 82% O and 12% W), 1.97 from that at 262 cm⁻¹ (73% O and 26% Ni) and 1.70 from that at 306 cm⁻¹ (82% O and 18% W). The lowest vibration that adds 0.1 or more is at 166 cm⁻¹ (51% Ni, 25% W and 23% O), and adds 0.49. The polar vibrations' mean frequency, weighted by what each adds and taken over inverse squares, is 260 cm⁻¹.", "Optical vibrations at Γ, without the longitudinal shift, run from 86 to 809 cm⁻¹, and number 33. The lowest one's kinetic energy is 87% W, and the highest one's 97% O. With the field that a long polar wave brings, the highest frequency in any direction is 813 cm⁻¹."], "on_the_method": {"caveats": ["In revPBE, whose gaps are usually too narrow, the least direct gap is only 1.30 eV, so the index and the figures that follow from it may be too large."]}}, "run_times": {"this_calculation": ["Our DFT code, revPBE DFPT Γ-point phonons, permittivity and Born charges with their ground state (24 atoms, 90 k-points, 360-point k-mesh for the field's response in a reduced basis, spin-polarised): 44 min on 16 vCPUs (AMD EPYC)."]}}